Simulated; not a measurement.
{"formula": "Cs2AgAu", "space_group": "Amm2", "property": "optical response and colour of a metal", "method": {"name": "r²SCAN", "program": "dft", "known_error": "In our tests on 21 metals, its reflectance near 633 nm missed the measured one by 4 percentage points in the median, but by 19 to 28 in copper, TiN and AuAl₂, and in an earlier test by 38 in VN."}, "notes": ["The spectrum is that of independent particles, without local fields or spin–orbit coupling. The free electrons' damping isn't calculated, but taken as 0.1 eV. The transitions between bands are smeared by 0.1 eV, and their lifetimes, which would smooth peaks and dips, are left out.", "A reflectance is a flat surface's at normal incidence, and the colour is that of its mirror reflection in daylight. They and ε are means over polarisations. The film is free-standing and has that mean ε, and the sunlight is AM1.5G. The sphere is far smaller than the wavelength, and a value for a range is a mean over photon energy.", "r²SCAN puts the filled d bands of Ag and Au too high, so any transitions from them begin too low, in a true metal by some tenths of an eV."], "caution": "Some of these results are doubtful; see the notes after them.", "values": {"unscreened_plasma_energy_of_free_electrons_eV": null, "polarisation_of_plasmon_and_onset": "none, as they are those of the mean ε", "lowest_plasmon_eV": null, "interband_onset_eV": null, "reflectance_percent": {"450 nm": 33, "550 nm": 32, "633 nm": 31, "650 nm": 30}, "permittivity_at_633_nm": {"ε1": 3.0, "ε2": 7.8}, "interband_ε2": {"0.5 eV": 8.6, "0.75 eV": 10, "1 eV": 9.7, "1.25 eV": 8.4, "1.5 eV": 9.9, "2 eV": 8.0, "3 eV": 3.7, "5 eV": 3.2}, "colour_CIELAB": {"L*": 64, "a*": -2, "b*": -1, "C*": 2}, "sunlight_absorbed_by_an_opaque_piece_percent": 68, "daylight_through_a_10_nm_film_percent": 54, "width_of_hyperbolic_range_eV": 0.21, "absorption_of_a_small_sphere_in_water_um2_per_um3": {"400 to 700 nm": 23, "700 to 1350 nm": 6.5}, "mean_interband_ε2_from_800_to_2500_nm": 9.4}, "structure": {"cell": {"a": 5.026, "b": 5.206, "c": 12.849}, "sites": [["Cs", "2a", 0, 0, 0], ["Cs", "2b", 0.5, 0, 0.2857], ["Ag", "2a", 0, 0, 0.6926], ["Au", "2b", 0.5, 0, 0.5886]], "relaxed_in": "r²SCAN", "starting_structure": "a calculated one from the Alexandria database"}, "ground_state": {"method": "r²SCAN", "program": "dft", "energy_above_hull_meV_per_atom": 24, "magnetic_order": "none"}, "notes_on_the_results": {"notes": ["In this method it is a semimetal, whose few free carriers depend on how the Fermi level is smeared. Their plasma energy comes out about 0.6 eV (0.7 along a, 0.4 along b and 0.6 along c), which is too rough to count as a value, and the plasmon gets none either.", "Up to 8 eV, the mean ε₂ of the transitions between bands has local peaks of 10 at 1.5 eV, 5.4 at 3.5 eV and 3.7 at 5.6 eV. It is already over 1 at 0.3 eV, the lowest energy that is looked at, so no onset is given.", "At 633 nm, by axis, ε is 0.45 + 15i along a, 3.1 + 4.7i along b and 5.5 + 3.3i along c. Depending on the polarisation, it reflects 49% along a, 23% along b and 21% along c, a contrast of 28 points.", "Between 0.5 and 5 eV, a small sphere of it in water absorbs with its most prominent peak at 4.00 eV, where its cross-section for each volume is 57 μm² per μm³ and ε is −0.14 + 2.9i for the polarisation that absorbs most. The sphere's plasmon needs ε₁ near −3.5 and a small ε₂.", "From 2.86 eV to 3.07 eV the crystal is hyperbolic: ε₁ is negative for one polarisation and positive for another, and in both larger in size than ε₂. The loss matters least at 2.96 eV, where ε is −3.1 + 2.9i along a, 4.0 + 2.1i along b and 5.1 + 6.6i along c. Its lower end is set by the negative ε₁, and just beyond it ε is −3.6 + 3.6i along a. Its upper end is set by the negative ε₁, and just beyond it ε is −2.3 + 2.3i along a.", "The remaining notes are on the crystal's structure and ground state.", "Learned potentials relaxed some other structures of this formula and put them higher, and DFT didn't calculate them, so one may still be lower.", "The ground state's bands, in r²SCAN, touch or overlap only slightly, and that functional can close a real gap."]}, "run_times": {"this_property": ["r²SCAN single point with independent-particle optics (4 atoms, 200 k-points, 100-point k-mesh for the optics, 73 bands, k·p interpolation between the k-points): 25 s on 4 vCPUs (AMD EPYC)."]}}